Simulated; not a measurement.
{"formula": "Cr3Pd12Ag", "space_group": "P4/mmm", "property": "relaxed structure and formation energy", "method": {"name": "r²SCAN", "program": "dft", "known_error": "On magnetic metals in our tests, it missed measured formation enthalpies by 0.08 eV per atom and volumes by 2% on average. Its competing phases and elements may have used any of our builds. Put on one zero, their energies agreed within 0.13 meV per atom in nine of ten, but about one magnetic run in fifty ended in another state."}, "notes": ["A learned potential took the relaxation's first steps, and DFT finished it. No distortion of lower symmetry was looked for, except any that an order of spins or orbitals brings, so the crystal may be unstable against one.", "The hull is built from a list of measured and predicted phases of these elements, in the same method. Most of those were relaxed by a learned potential and then loosely by DFT, which in a few left the potential's cell as it was.", "In our tests the cohesive energies of 22 transition metals missed by 0.4 eV per atom on average, and a compound carries its elements' errors in proportion.", "The states at the Fermi level are averaged over about 0.1 eV.", "A label such as Cr1 counts that element's sites, in the structure's order.", "The formation energy is relative to antiferromagnetic bcc Cr, fcc Pd (ferromagnetic in r²SCAN, unlike the real metal; the moments lower that metal by about 10 meV per Pd atom) and fcc Ag.", "Our list of phases has no other structure of this formula, so none was compared.", "r²SCAN puts the magnetic metals Cr, Fe and Co too low in energy beside many of their compounds, so one that has been made can seem unstable, most of all where that element is among its competing phases. In our tests, the formation energies of CoSb, Co₂P, Zr₂Co, HfCo₂, FeGe, FeSi and Cr₃Si lay about 0.1 to 0.2 eV per atom above measured ones, but those of Pt's alloys with Cr or Fe (CrPt₃, FePt, FePt₃ and Fe₃Pt) lay about as far below.", "r²SCAN can give a metal moments that are too large, or that the real one lacks, and can choose the wrong order."], "values": {"formation_energy_eV_per_atom": -0.127, "energy_above_hull_meV_per_atom": 4, "cohesive_energy_eV_per_atom": 4.04, "band_gap_eV": 0.0, "states_at_fermi_level_per_eV_per_atom": 1.36, "unenhanced_sommerfeld_coefficient_mJ_per_K2_per_mol_of_atoms": 3.22, "density_g_per_cm3": 10.72, "volume_Å3_per_atom": 14.92, "magnetic_order": "antiferromagnetic", "kind_of_order_is_decided_in_this_method": true, "net_moment_μB_per_formula_unit": 0.0, "dimensions_of_bonding": 3, "is_polar": false, "nearest_neighbours_Å": {"Cr–Pd": 2.72, "Pd–Pd": 2.74, "Pd–Ag": 2.76}, "neighbours": {"Cr1 and Cr2": "12 Pd at 2.72 to 2.76 Å [cuboctahedron]", "Pd1, Pd3 and Pd4": "8 Pd at 2.74 to 2.76 Å and 4 Cr at 2.75 to 2.76 Å [cuboctahedron]", "Pd2": "4 Ag at 2.76 Å and 8 Pd at 2.82 Å [cuboctahedron]", "Pd5": "2 Cr at 2.72 Å, 8 Pd (2 at 2.74, 4 at 2.76 and 2 at 2.82 Å) and 2 Ag at 2.82 Å [cuboctahedron]", "Ag": "12 Pd (4 at 2.76 and 8 at 2.82 Å) [cuboctahedron]"}, "shortest_distances_of_other_pairs_Å": {"Cr–Cr": 3.88, "Ag–Ag": 3.91, "Cr–Ag": 3.93}, "lowest_mixture_of_other_formulas": [{"formula": "CrPd3", "space_group": "Pm-3m", "share_of_atoms": 0.65, "formation_energy_eV_per_atom": -0.161, "structure_is_from": "the Materials Project"}, {"formula": "CrPd8", "space_group": "I4/mmm", "share_of_atoms": 0.225, "formation_energy_eV_per_atom": -0.078, "structure_is_from": "OQMD"}, {"formula": "PdAg", "space_group": "R-3m", "share_of_atoms": 0.125, "formation_energy_eV_per_atom": -0.076, "structure_is_from": "the Materials Project"}], "energy_above_that_mixture_meV_per_atom": 4}, "structure": {"cell": {"a": 3.91, "c": 15.615}, "sites": [["Cr", "1a", 0, 0, 0], ["Cr", "2g", 0, 0, 0.2485], ["Pd", "1c", 0.5, 0.5, 0], ["Pd", "1d", 0.5, 0.5, 0.5], ["Pd", "2h", 0.5, 0.5, 0.2469], ["Pd", "4i", 0, 0.5, 0.124], ["Pd", "4i", 0, 0.5, 0.3699], ["Ag", "1b", 0, 0, 0.5]], "relaxed_in": "r²SCAN", "before_relaxation": {"source": "a calculated one from the Alexandria database", "space_group": "P4/mmm", "cell": {"a": 3.931, "c": 15.707}, "sites": [["Cr", "1a", 0, 0, 0], ["Cr", "2g", 0, 0, 0.2467], ["Pd", "1c", 0.5, 0.5, 0], ["Pd", "1d", 0.5, 0.5, 0.5], ["Pd", "2h", 0.5, 0.5, 0.2463], ["Pd", "4i", 0, 0.5, 0.1236], ["Pd", "4i", 0, 0.5, 0.3683], ["Ag", "1b", 0, 0, 0.5]]}}, "run_times": {"relaxation_and_ground_state": ["The learned potential PET-OMat, first guess at the structure, which DFT may not use (16 atoms): 8 s on 4 vCPUs (AMD EPYC).", "r²SCAN single point, 5 runs (16 atoms, spin-polarised): from 21 s (32 k-points) to 60 s (196 k-points, light settings) on 4 vCPUs (Intel Xeon), summing to 3.7 min.", "r²SCAN single point, 13 runs (spin-polarised): from 12 s (32 atoms, 100 k-points, light settings) to 72 s (32 atoms, 128 k-points, light settings) on 16 vCPUs, summing to 8.3 min.", "r²SCAN relaxation, 3 runs (spin-polarised, 4 steps): from 14 s (16 atoms, 196 k-points) to 63 s (16 atoms, 864 k-points) on 16 vCPUs, summing to 1.7 min.", "r²SCAN single point with band energies (32 atoms, 324 k-points, bands at 65 k-points, spin-polarised): 3.2 min on 16 vCPUs (Intel Xeon).", "Together these used 3.8 vCPU-hours."]}}